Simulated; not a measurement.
{"formula": "NiFe2V3(PO4)6", "space_group": "P1", "property": "band gap", "method": {"name": "HSE06, without phonons or spin–orbit coupling", "program": "dft", "known_error": "In our tests on 44 magnetic insulators of 3d metals, HSE06 missed the measured gap, mostly an edge of absorption, by 0.7 eV on average, and was usually too wide."}, "notes": ["The least direct gap is taken within one spin.", "HSE06 can hold up moments and open a false gap in a compound that is really a metal, as many with one d electron or a mixed valence are.", "Coordinates of k are in the reciprocal axes of the conventional cell.", "The remaining notes are on the crystal's structure and ground state.", "r²SCAN+U can choose the wrong magnetic order, or give one to a crystal that really has none.", "With a U, an order of the d orbitals can distort a crystal far more than it really does."], "caution": "The crystal's structure or ground state is in some doubt; see the notes after the results.", "structure": {"cell": {"a": 8.345, "b": 8.426, "c": 8.431, "alpha": 60.79, "beta": 61.11, "gamma": 61.13}, "sites": [["Ni", "1a", 0, 0, 0], ["Fe", "1a", 0.3618, 0.3612, 0.3599], ["Fe", "1a", 0.8625, 0.8615, 0.8606], ["V", "1a", 0.2165, 0.2134, 0.2152], ["V", "1a", 0.5043, 0.5044, 0.5031], ["V", "1a", 0.7189, 0.7163, 0.7171], ["P", "1a", 0.1085, 0.3994, 0.8153], ["P", "1a", 0.3197, 0.9007, 0.6065], ["P", "1a", 0.4026, 0.8169, 0.1059], ["P", "1a", 0.607, 0.3188, 0.9018], ["P", "1a", 0.8153, 0.1073, 0.3997], ["P", "1a", 0.9036, 0.6065, 0.32], ["O", "1a", 0.0556, 0.2432, 0.8383], ["O", "1a", 0.1024, 0.4449, 0.3052], ["O", "1a", 0.126, 0.9021, 0.764], ["O", "1a", 0.1694, 0.3608, 0.9808], ["O", "1a", 0.2465, 0.8402, 0.0513], ["O", "1a", 0.2705, 0.4355, 0.617], ["O", "1a", 0.3062, 0.097, 0.4429], ["O", "1a", 0.3622, 0.9824, 0.167], ["O", "1a", 0.3773, 0.7458, 0.5261], ["O", "1a", 0.4339, 0.6204, 0.2705], ["O", "1a", 0.4437, 0.3023, 0.0991], ["O", "1a", 0.4813, 0.8625, 0.6728], ["O", "1a", 0.5263, 0.374, 0.7465], ["O", "1a", 0.6019, 0.8062, 0.9426], ["O", "1a", 0.6165, 0.2697, 0.4316], ["O", "1a", 0.6704, 0.4814, 0.864], ["O", "1a", 0.7493, 0.5223, 0.3756], ["O", "1a", 0.7651, 0.1271, 0.906], ["O", "1a", 0.8072, 0.9422, 0.5961], ["O", "1a", 0.8417, 0.055, 0.2427], ["O", "1a", 0.8627, 0.6695, 0.4828], ["O", "1a", 0.902, 0.7666, 0.13], ["O", "1a", 0.944, 0.5972, 0.8033], ["O", "1a", 0.9821, 0.1704, 0.3601]], "relaxed_in": "r²SCAN+U (U = 2.4 eV on Ni, 2.5 eV on Fe and 1 eV on V)", "starting_structure": "a calculated one from the Materials Project"}, "values": {"band_gap_eV": 1.33, "gap_type": "between opposite spins", "valence_top_at": "Γ", "conduction_bottom_at": "Γ", "least_direct_gap_eV": 1.35, "least_direct_gap_at": "zone-boundary point k = (0, 0.5, 0.5)", "sizes_of_the_largest_moments_within_atomic_spheres_μB": {"Fe": 3.56, "Ni": 1.73, "V": 0.81}}, "ground_state": {"method": "r²SCAN+U", "program": "dft", "energy_above_hull_meV_per_atom": 37, "band_gap_eV": 0.66, "magnetic_order": "ferrimagnetic", "kind_of_order_is_decided_in_this_method": false}, "notes_on_the_results": {"notes": ["The valence top is in the majority spin, and the conduction bottom in the other.", "The remaining notes are on the crystal's structure and ground state.", "The crystal's structure is within 0.1 Å of space group R3.", "The crystal's relaxation began in space group R3 with 36 atoms in the primitive cell, and didn't keep that symmetry.", "The magnetic order is undecided, since the lowest states are too close to rank with confidence.", "The gap depends on the order: in r²SCAN+U and on the same k-points, another state, with opposed spins and no net moment, has a gap that is 0.07 eV narrower."]}, "run_times": {"this_property": ["HSE06 single point with band energies (36 atoms, 3×3×3 k-mesh, bands at 11 k-points, spin-polarised): 2.6 min on 32 vCPUs (AMD EPYC)."]}}